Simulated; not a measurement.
{"formula": "Sc3MgC", "space_group": "Pmmm", "property": "electric field gradients and quadrupole couplings", "method": {"name": "r²SCAN", "program": "dft", "known_error": "In our tests on 74 crystals, none a known magnet or with a U, 83 quadrupole couplings lay typically 10% from the measured ones, but small ones can be far off, and in four salts with nearly degenerate d orbitals Fe's Mössbauer splittings were mostly 1.6 to 3 times too large."}, "notes": ["The gradients are for atoms at rest. Vzz is the tensor's principal value of largest size. A coupling is the size of eQVzz/h, for the isotope's tabulated quadrupole moment Q (Stone, IAEA, INDC(NDS)-0833, 2021). A site's number counts its element's sites in the structure's order.", "The gradients are those of the magnetic state, whose order, uneven filling of the orbitals or slight distortion can give a site a gradient or an asymmetry that the structure's symmetry forbids. Where it makes a site's atoms differ, the largest is given. An NQR line leaves out the hyperfine field of that order, which would split it.", "The remaining notes are on the crystal's structure and ground state.", "r²SCAN can give a metal moments that are too large, or that the real one lacks, and can choose the wrong order."], "caution": "Some of these results are doubtful; see the notes after them.", "values": {"sites": {"Sc1": {"Vzz_1e21_V_per_m2": -9.07, "asymmetry": 0.12, "Vzz_axis": "along b (towards a neighbouring C)", "isotope": "45Sc", "quadrupole_coupling_size_MHz": 48.2, "highest_NQR_line_MHz": 10.3}, "Sc2": {"Vzz_1e21_V_per_m2": 4.72, "asymmetry": 0.34, "Vzz_axis": "along b", "isotope": "45Sc", "quadrupole_coupling_size_MHz": 25.1, "highest_NQR_line_MHz": 5.31}, "Mg": {"Vzz_1e21_V_per_m2": 0.97, "asymmetry": 0.23, "isotope": "25Mg", "quadrupole_coupling_size_MHz": 4.66, "highest_NQR_line_MHz": 1.38}, "C": {"Vzz_1e21_V_per_m2": 0.44, "asymmetry": 0.64}}}, "structure": {"cell": {"a": 3.306, "b": 4.591, "c": 6.613}, "sites": [["Sc", "1a", 0, 0, 0], ["Sc", "2t", 0.5, 0.5, 0.2342], ["Mg", "1c", 0, 0, 0.5], ["C", "1e", 0, 0.5, 0]], "relaxed_in": "r²SCAN", "starting_structure": "a calculated one from the Alexandria database"}, "ground_state": {"method": "r²SCAN", "program": "dft", "energy_above_hull_meV_per_atom": 29, "magnetic_order": "antiferromagnetic"}, "notes_on_the_results": {"notes": ["At Mg and C, a coarser mesh of k-points may change the gradient by up to a quarter, or by 0.04 × 10²¹ V/m² where it is small.", "The remaining notes are on the crystal's structure and ground state.", "The crystal lies 29 meV per atom above another structure of this formula, one from OQMD in space group Pm-3m."]}, "run_times": {"this_property": ["r²SCAN single point with electric field gradients, 2 runs (10 atoms, spin-polarised): 39 s (968 k-points) and 58 s (2,000 k-points) on 16 vCPUs."]}}